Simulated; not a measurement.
{"formula": "Pd4Cu3Te", "space_group": "Fmmm", "property": "relaxed structure and formation energy", "method": {"name": "r²SCAN", "program": "dft", "known_error": "On alloys and other crystals with few anions or none in our tests, it missed measured formation enthalpies by 0.05 eV per atom and volumes by 1.5% on average. Its competing phases and elements may have used any of our builds. Put on one zero, their energies agreed within 0.13 meV per atom in nine of ten, but about one magnetic run in fifty ended in another state."}, "notes": ["A learned potential took the relaxation's first steps, and DFT finished it. No distortion of lower symmetry was looked for, except any that an order of spins or orbitals brings, so the crystal may be unstable against one.", "The values with spin–orbit coupling rest on a further run, with no atom moved. All the others leave it out.", "The hull is built from a list of measured and predicted phases of these elements, in the same method. Most of those were relaxed by a learned potential and then loosely by DFT, which in a few left the potential's cell as it was.", "In our tests the cohesive energies of 22 transition metals missed by 0.4 eV per atom on average, and a compound carries its elements' errors in proportion.", "The states at the Fermi level are averaged over about 0.1 eV.", "A label such as Cu1 counts that element's sites, in the structure's order.", "The formation energy is relative to fcc Pd (ferromagnetic in r²SCAN, unlike the real metal; the moments lower that metal by about 10 meV per Pd atom), fcc Cu and trigonal Te.", "Our list of phases has no other structure of this formula, so none was compared."], "structure": {"cell": {"a": 5.809, "b": 7.119, "c": 11.261}, "sites": [["Pd", "16j", 0.25, 0.25, 0.1277], ["Cu", "4a", 0, 0, 0], ["Cu", "8i", 0, 0, 0.2427], ["Te", "4b", 0, 0, 0.5]], "relaxed_in": "r²SCAN", "before_relaxation": {"source": "a calculated one from the Alexandria database", "space_group": "Fmmm", "cell": {"a": 5.894, "b": 7.145, "c": 11.421}, "sites": [["Pd", "16j", 0.25, 0.25, 0.1277], ["Cu", "4a", 0, 0, 0], ["Cu", "8i", 0, 0, 0.2423], ["Te", "4b", 0, 0, 0.5]]}}, "values": {"formation_energy_eV_per_atom": -0.146, "energy_above_hull_meV_per_atom": 62, "cohesive_energy_eV_per_atom": 3.94, "band_gap_eV": 0.0, "states_at_fermi_level_per_eV_per_atom": 0.41, "unenhanced_sommerfeld_coefficient_mJ_per_K2_per_mol_of_atoms": 0.97, "density_g_per_cm3": 10.61, "volume_Å3_per_atom": 14.55, "magnetic_order": "none", "formation_energy_with_spin_orbit_eV_per_atom": -0.139, "band_gap_with_spin_orbit_eV": 0.0, "states_at_fermi_level_with_spin_orbit_per_eV_per_atom": 0.41, "dimensions_of_bonding": 3, "is_polar": false, "nearest_neighbours_Å": {"Pd–Cu": 2.64, "Pd–Te": 2.71}, "neighbours": {"Pd": "6 Cu (2 at 2.64, 2 at 2.71 and 2 at 2.72 Å), 2 Te at 2.71 Å and 4 Pd (1 at 2.75, 1 at 2.88 and 2 at 2.90 Å)", "Cu1": "8 Pd at 2.71 Å, 2 Cu at 2.73 Å and 2 Te at 2.90 Å [2 more Te at 3.56 Å]", "Cu2": "8 Pd (4 at 2.64 and 4 at 2.72 Å), 3 Cu (1 at 2.73 and 2 at 2.91 Å) and 1 Te at 2.90 Å", "Te": "8 Pd at 2.71 Å and 4 Cu at 2.90 Å [TePd₈Cu₄ cuboctahedron]"}, "lowest_mixture_of_other_formulas": [{"formula": "Pd3Cu4", "space_group": "R-3", "share_of_atoms": 0.438, "formation_energy_eV_per_atom": -0.121, "structure_is_from": "Alexandria"}, {"formula": "Pd3Te2", "space_group": "R32", "share_of_atoms": 0.312, "formation_energy_eV_per_atom": -0.398, "structure_is_from": "OQMD"}, {"formula": "PdCu", "space_group": "Pm-3m", "share_of_atoms": 0.25, "formation_energy_eV_per_atom": -0.124, "structure_is_from": "the Materials Project"}], "energy_above_that_mixture_meV_per_atom": 62}, "notes_on_the_results": {"notes": ["No lower state came from starting with parallel spins."]}, "run_times": {"relaxation_and_ground_state": ["The learned potential PET-MAD, first guess at the structure, which DFT may not use (8 atoms): 15 s on 4 vCPUs (AMD EPYC).", "r²SCAN single point, 5 runs (8 atoms): from 9 s (75 k-points, spin-polarised) to 20 s (720 k-points) on 4 vCPUs (AMD EPYC), summing to 78 s.", "r²SCAN relaxation (8 atoms, 320 k-points, 7 steps): 10 s on 16 vCPUs (AMD EPYC).", "r²SCAN single point with band energies (8 atoms, 384 k-points, bands at 304 k-points): 13 s on 16 vCPUs (AMD EPYC).", "r²SCAN single point with density of states (8 atoms, 189 k-points, 1,512-point k-mesh for the density of states): 12 s on 16 vCPUs (AMD EPYC).", "r²SCAN+SOC single point with density of states (8 atoms, 189 k-points, 1,512-point k-mesh for the density of states): 22 s on 16 vCPUs (AMD EPYC).", "Together these used 21 vCPU-minutes."]}}